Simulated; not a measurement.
{"formula": "AgIn5Se8", "space_group": "P-42m", "property": "point defect", "of": {"defect": "interstitial H"}, "method": {"name": "HSE06 supercell at one k-point, with the atoms held where r²SCAN+rVV10 left them after a search in PBEsol, and corrected for its size", "program": "VASP 6.6.1, with our DFT code for the band gap and the permittivities, and pydefect 0.10.1 for the correction", "known_error": "Hydrogen's levels were 0.09 eV from measured ones on average in eight semiconductors."}, "notes": ["Charges from +1 to −1 were calculated, in a supercell of 56 atoms whose images lie 11.6 Å apart. There, at one mean-value k-point, away from Γ, VASP relaxed 13 defect structures with PBEsol, and then, with r²SCAN+rVV10, the best at each charge that the defect held. A relaxation stops, often at its first step in the second functional, once it is predicted to gain under 4 meV more in the first or 8 meV in the second, and that gain is counted. One that runs out of steps may have up to 50 meV left. The size correction (after Kumagai and Oba) uses a static permittivity of 10.4 to 11.5 by axis.", "Only its likeliest places were calculated, so a lower one may have been missed. Only the nearest neighbours are listed, so longer bonds may be left out.", "A shallow level's depth isn't the hybrid's own, since the model takes its mass and permittivity from the study in r²SCAN.", "The remaining notes are on the crystal's structure and ground state.", "A real form can lie above another if it is made at high pressure or temperature. DFT can also misrank two forms, as r²SCAN puts rutile above anatase, and hcp Co above bcc.", "r²SCAN+rVV10 puts Cu's and Ag's filled d levels too high, so such a compound's gap is typically 0.6 to 1.1 eV too narrow, and can close."], "caution": "Some of these results are doubtful; see the notes after them.", "structure": {"cell": {"a": 5.799, "c": 11.761}, "sites": [["Ag", "1a", 0, 0, 0], ["In", "1b", 0.5, 0.5, 0.5], ["In", "4m", 0, 0.5, 0.2453], ["Se", "4n", 0.225, 0.225, 0.3883], ["Se", "4n", 0.2754, 0.2754, 0.8836]], "relaxed_in": "r²SCAN+rVV10", "starting_structure": "a measured one from the Crystallography Open Database"}, "values": {"host_band_gap_eV": 1.18, "stable_charges": [1, 0], "transition_levels": [{"charges": "+1/0", "above_valence_band_eV": 1.17, "below_conduction_band_eV": 0.02, "kind": "shallow donor"}]}, "ground_state": {"method": "r²SCAN+rVV10", "program": "our DFT code", "energy_above_hull_meV_per_atom": 6, "magnetic_order": "none"}, "notes_on_the_results": {"notes": ["VASP then ran HSE06 on three of the defect's structures and on the perfect cell, with the atoms held. Those are the states that were stable in r²SCAN or might become so, and the hybrid hasn't tested any other charge. The valence-band top is the perfect cell's highest level, moved by r²SCAN's step from its k-point to the true top, and the gap of 1.2 eV is HSE06's by our DFT code.", "As the Fermi level rises through the gap, the defect's charge goes from +1 to 0. (+1/0) is shallow: no deeper state of its electron was found, and a hydrogen-like model with a calculated band mass of 0.14 free-electron masses binds it by roughly 0.016 eV. No negative state was found to be stable in the gap (though the crossing (+1/−1) lies only 0.23 eV inside the conduction band).", "Counting from the valence-band top, the study from r²SCAN+rVV10's energies, in the same gap, has (+1/0) shallow, about 0.016 eV from the conduction-band bottom by a hydrogen-like model.", "At a charge of +1, it has 1 Se at 1.51 Å.", "In HSE06 some of the charge is in a band at a charge of 0, so that state is left out.", "These further numbers aren't settled. A state at a charge of 0 isn't counted, since some of the charge is in a band. If it is counted, then by HSE06's own states, at +1, 0 and −1, (+1/0) lies 0.53 eV inside the conduction band. The energy of so spread an electron depends on the cell. At its one k-point, the perfect crystal's lowest empty level lies 0.76 eV above the conduction-band bottom, and the electron gains up to 0.08 eV by exchange with itself.", "The remaining notes are on the crystal's structure and ground state.", "The crystal lies 6 meV per atom above another structure of this formula, one built by analogy with a form of AgIn₅S₈, in space group F-43m."]}, "run_times": {"this_property": ["Our DFT code, r²SCAN single point, 2 runs (14 atoms): 17 s (32 k-points) and 29 s (100 k-points) on 4 vCPUs (AMD EPYC).", "Our DFT code, r²SCAN single point with band energies (14 atoms, 64 k-points, bands at 59 k-points): 21 s on 16 vCPUs (AMD EPYC).", "Our DFT code, r²SCAN single point with band energies (14 atoms, 64 k-points, bands at 14 k-points): 31 s on 4 vCPUs (AMD EPYC).", "Our DFT code, HSE06 single point with band energies (14 atoms, 75 k-points, bands at 2 k-points): 4.1 min on 16 vCPUs (AMD EPYC).", "Our DFT code, r²SCAN single point with band energies (14 atoms, 75 k-points, bands at 4 k-points): 15 s on 4 vCPUs (AMD EPYC).", "Our DFT code, r²SCAN DFPT Γ-point phonons, permittivity and Born charges with their ground state (14 atoms, 100 k-points, 405-point k-mesh for the density and further k-points of its own for the field's response): 4.1 min on 16 vCPUs (AMD EPYC).", "pydefect, finite-size charge corrections, 15 runs: 2 to 4 s each on 4 vCPUs (AMD EPYC), summing to 33 s.", "Its runs, timed or not, include those on the perfect crystal, and the semilocal search for the defect's structures."]}}